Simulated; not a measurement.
{"step": "Al(dmap)I2* → AlI2* + dmap*", "abbreviations": {"dmap": "1-dimethylamino-2-propoxide, C5H12NO"}, "face": "NiAl(110)", "about": "Part of a network of reactions for the thermal atomic layer deposition of NiAl on itself. The slab was cut from the crystal at rev-vdW-DF2's lattice (a = 2.881 Å), and is 6.2 Å thick, with its lowest 50% of atoms held and Al and Ni outermost. In rev-vdW-DF2 it had the lowest surface energy of 8 endings of 5 low-index faces that aren't polar, each in its smallest cell, at chemical potentials midway between those of the film's equilibria with its two neighbouring solids. In rev-vdW-DF2's tests of this slab with Cl, CO and an adatom, a finer k-mesh than the energies' moved an energy of adsorption by up to 0.02 eV (1.2%), a wider cell (where the site was the same) by 0.01 eV (1.1%), and more held layers by 0.04 eV (2.9%), where the percentages are of those energies' mean size.", "method": "Plane-wave PAW DFT in our DFT code. rev-vdW-DF2 made the structures and vibrations, from starts that learned potentials proposed, and r²SCAN+rVV10, optB88-vdW and RPBE are single points on those structures. optB88-vdW is close kin to rev-vdW-DF2, so their agreement shows little, and RPBE has no dispersion, so it binds large fragments too weakly. A star marks what is adsorbed. Each fragment is alone in its cell on a clean face, where a film that grows is crowded and rough. Energies are electronic, with no zero-point energy unless they say so. The slab is Al56Ni56, with its lowest 56 atoms held, in a cell of 1.64 nm² by 25 Å, with a dipole correction. Its k-mesh is 2×2 shifted for structures and 3×3 for energies, which are extrapolated from a Gaussian smearing of 0.2 eV. Each energy had a search for lower electronic states. rev-vdW-DF2's also tested for a magnet, and the other methods have spin only where it found one. Wavenumbers are with the slab held still, so by the reduced mass the stretch of a bond to one of its atoms is too low, by up to about half where that atom is much the lighter. Reactants and products are each at their lowest found, and apart, from runs that aren't among those timed here. Free molecules and solids were relaxed in rev-vdW-DF2 too, in cells and meshes of their own, and each method has one cutoff for them and the slab. Atoms count as bonded within 1.22 times the sum of their covalent radii plus 0.1 Å, and hollows of different stacking aren't told apart.", "search": "The learned potential PET-MAD began 64 scans, and refined the lowest. Another learned potential climbed from 32 copies of the lowest tops. A second search began from a low pose of Al(dmap)I2* that DFT had relaxed. DFT tried 4 of the lowest paths, and a lower one may exist. Moves between sites and conformers are taken to be faster than the step. One calculator jumped between all these structures, which is the likely cause of any warning on its trajectory's energy.", "known_errors": ["Against 15 barriers of small molecules on Ru, Rh, Ir and NiAl, derived from measurements (three are those of functionals that match molecular beams, one of them RPBE), the mean absolute error was 0.41 eV (46% of the mean size) in rev-vdW-DF2, 0.50 (55%) in r²SCAN+rVV10, 0.35 (39%) in optB88-vdW and 0.16 (18%) in RPBE. On average rev-vdW-DF2 put the 7 from the gas 0.56 eV (77%) too low, the 5 splittings on the surface 0.29 eV (31%) too low and the 3 recombinations 0.28 eV (22%) too high. In rev-vdW-DF2, 29 differences between them of over 0.2 eV (0.87 on average) were 58% off, and 86% had the right sign. So rev-vdW-DF2 missed our pass mark (0.2 eV and 25%, with differences under 50% off and 85% right in sign). RPBE met it. Trends between faces are barely tested. No measured case had a halogen, a precursor or a large ligand, or was on Mo or a silicide.", "In all 26 whole reactions that were checked against tabulated enthalpies (of metal halides, carbonyls and RuO₄), all four methods put the way from the gaseous precursor to the film too far uphill, by a mean 1.6 to 1.9 eV a molecule (47% to 57% of the mean size). Their spread doesn't show this error, and how it's shared among the steps is unknown.", "A random 162 steps were searched again on PET-MAD alone, about three times as hard and from another seed. In rev-vdW-DF2 its top was over 0.1 eV lower (about 14% of a typical barrier) in 24, and that much higher in 11. Only 10 of the lower ones were converged saddles that lead to the products, and those were at most 0.5 eV lower.", "As a test of the program alone, VASP made r²SCAN+rVV10 single points on the same structures for 1099 steps of smaller fragments without spin. Its barriers differed from our DFT code's by a mean 0.004 eV (0.6% of their mean size), and by at most 0.03."], "outcome": "The top is a saddle that was converged on DFT's forces, with a negative curvature along its mode. DFT relaxations from its two sides gave the structures before and after it. Those could stop at 0.05 eV/Å, so either may be a shelf and no true minimum. It's the highest point of a path of several stages, not all of which DFT followed.", "top_above_the_reactants_eV": {"rev-vdW-DF2": 1.04, "r²SCAN+rVV10": 1.19, "optB88-vdW": 0.95, "RPBE": 0.7, "range": "0.49 eV, 51% of their mean size (0.24 eV without RPBE)"}, "top_above_the_free_molecule_eV": {"rev-vdW-DF2": -0.71, "r²SCAN+rVV10": -0.78, "optB88-vdW": -0.81, "RPBE": 0.94, "range": "1.75 eV, 216% of their mean size (0.10 eV without RPBE)", "signs": "differ, but only by RPBE's"}, "reaction_energy_eV": {"rev-vdW-DF2": 0.5, "r²SCAN+rVV10": 0.59, "optB88-vdW": 0.45, "RPBE": 0.26, "range": "0.33 eV, 73% of their mean size (0.14 eV without RPBE)", "signs": "agree"}, "rates": {"about": "By transition-state theory, at kT/h over the highest in free energy of the top and the two sides, with no tunnelling, diffusion or count of equivalent paths. Where two fragments meet, a constant is per site, and is to be multiplied by both coverages. The adsorbate's atoms vibrate harmonically on a rigid slab, with imaginary modes and those under 50 cm⁻¹ raised to that, which understates the entropy of what is loosely bound.", "°C": [200, 300, 400], "forward": {"rev-vdW-DF2_zero_point_change_to_the_top_eV": -0.04, "rev-vdW-DF2_prefactor_over_the_top_at_300_°C_per_s": "2.4e+13", "log10_rate_constant_per_s": {"rev-vdW-DF2": [2.7, 4.6, 5.9], "r²SCAN+rVV10": [1.1, 3.3, 4.8], "optB88-vdW": [3.6, 5.4, 6.6], "RPBE": [6.3, 7.6, 8.5], "range": [5.2, 4.3, 3.7], "range_without_RPBE": [2.5, 2.1, 1.8]}}, "backward": {"rev-vdW-DF2_zero_point_change_to_the_top_eV": -0.02, "rev-vdW-DF2_prefactor_over_the_top_at_300_°C_per_s": "3.8e+12", "log10_rate_constant_per_s": {"rev-vdW-DF2": [7.1, 8.0, 8.7], "r²SCAN+rVV10": [6.4, 7.5, 8.3], "optB88-vdW": [7.4, 8.4, 9.0], "RPBE": [8.0, 8.9, 9.4], "range": [1.6, 1.4, 1.1], "range_without_RPBE": [1.0, 0.9, 0.7]}}, "from_the_gas": {"about": "Of an ideal gas that is trapped at every collision, and then either leaves or takes this step, on 15 sites a nm².", "collisions_per_site_and_s_at_10_Pa": [4100.0, 3700.0, 3500.0], "log10_chance_per_collision": {"rev-vdW-DF2": [0.0, -0.1, -0.4], "r²SCAN+rVV10": [0.0, 0.0, -0.1], "optB88-vdW": [0.0, 0.0, -0.1], "RPBE": [-15.6, -13.8, -12.4], "range": [15.6, 13.8, 12.3], "range_without_RPBE": [0.0, 0.1, 0.3]}}}, "in_rev-vdW-DF2": {"apart": {"Al(dmap)I2*": "Al to 2 Al and 2 Ni; O to 1 Al; N to 1 Al; I to 2 Al and 2 Ni", "AlI2*": "Al to 2 Al and 2 Ni", "dmap*": "O to 2 Al and 1 Ni; N to 1 Al"}, "along_the_path": {"before": {"eV_against_the_top_on_the_structures_mesh": -0.38, "parting_Al1–N12_Å": 2.15, "bonded": "Al to 1 Ni; O to 2 Al; I to 1 Al (×2)"}, "top": {"eV_against_the_top_on_the_structures_mesh": 0.0, "parting_Al1–N12_Å": 3.23, "bonded": "Al to 2 Al and 2 Ni; O to 2 Al"}, "after": {"eV_against_the_top_on_the_structures_mesh": -0.1, "parting_Al1–N12_Å": 4.11, "bonded": "Al to 2 Al and 2 Ni; O to 2 Al and 1 Ni"}}, "at_the_top": {"bonds_to_the_slab_Å": {"Al1–Ni(s)": [2.28, 2.98], "Al1–Al(s)": [2.96, 3.0], "O8–Al(s)": [1.93, 1.96]}, "own_bonds_Å": {"C2–C6": 1.51, "C6–O8": 1.48, "C6–C9": 1.53, "C9–N12": 1.48, "N12–C13": 1.47, "N12–C17": 1.47, "Al1–I21": 2.6, "Al1–I22": 2.58}, "bader_charge_e": -0.56, "bader_charges_e": {"Al1": 1.69, "C2": 0.01, "C6": 0.42, "O8": -1.39, "C9": 0.32, "N12": -0.95, "C13": 0.31, "C17": 0.3, "I21": -0.67, "I22": -0.68}, "work_function_eV": {"clean": 4.87, "with_it": 4.38}, "d_band_centre_of_the_bonded_atoms_when_clean_eV": -1.54, "largest_move_of_a_slab_atom_Å": 0.12, "wavenumbers_cm-1": "75i 18 23 34 47 51 61 74 87 100 114 138 144 174 223 262 279 286 308 313 340 349 378 430 444 491 626 761 812 890 895 977 1011 1030 1065 1080 1138 1145 1178 1225 1292 1316 1328 1354 1380 1390 1403 1423 1429 1434 1434 1445 1451 1455 2834 2848 2855 2905 2936 2953 2962 2999 3005 3018 3032 3058", "structure_Å": "Al1 0.00 0.00 2.00; C2 0.21 4.45 3.23; H3 0.23 4.70 4.30; H4 -0.30 5.26 2.69; H5 -0.37 3.53 3.09; C6 1.63 4.30 2.71; H7 2.15 5.27 2.81; O8 1.60 4.05 1.26; C9 2.53 3.27 3.40; H10 3.43 3.18 2.77; H11 2.86 3.72 4.36; N12 2.01 1.91 3.65; C13 1.32 1.84 4.94; H14 1.00 0.80 5.13; H15 1.99 2.15 5.77; H16 0.43 2.47 4.95; C17 3.16 0.99 3.68; H18 2.83 -0.02 3.93; H19 3.92 1.31 4.42; H20 3.64 0.97 2.68; I21 -2.02 1.03 3.26; I22 0.72 -2.05 3.40; Al(s) -1.74 1.31 0.00; Al(s) 0.68 -2.12 -0.01; Ni(s) 0.64 0.42 -0.15; Ni(s) -1.65 -1.20 -0.17; Al(s) 3.02 4.57 0.02; Al(s) 0.65 2.88 0.06"}}, "notes": ["Whatever has over nine atoms other than H is in a wider cell than the rest. Each energy is taken against its own cell's clean slab.", "In RPBE the reactant lies above the free molecule at this structure, so that method's rates here mean little.", "No barrier was sought between the gas and its adsorbed state."], "doubts": ["Some of these results are doubtful; see the notes after them."], "notes_on_the_results": {"doubts": ["Al(dmap)I2* is 0.66 eV higher in rev-vdW-DF2 in the lowest pose found with no bond past the usual limit."]}, "run_times": ["a search for a fragment's poses with the learned potential PET-MAD (134 atoms): 1,346 s on 16 vCPUs (AMD EPYC).", "a search for a step's saddles with the learned potential PET-MAD, 2 runs (134 atoms): 1,465 to 5,894 s each on 16 vCPUs (AMD EPYC, Intel Xeon).", "rev-vdW-DF2 search for a saddle and its ends in our DFT code, with the learned potential PET-MAD choosing the steps, 2 runs (134 atoms): 3,222 to 5,792 s each on 16 vCPUs (AMD EPYC).", "rev-vdW-DF2 relaxation of a slab in our DFT code (112 atoms): 39 s on 16 vCPUs (AMD EPYC).", "rev-vdW-DF2 single point on a slab in our DFT code, with a search for lower electronic states, 3 runs (112 to 134 atoms): 30 to 585 s each on 16 vCPUs (AMD EPYC).", "r²SCAN+rVV10 single point on a slab in our DFT code, with a search for lower electronic states, 2 runs (112 to 134 atoms): 181 to 991 s each on 16 vCPUs (AMD EPYC, Intel Xeon).", "optB88-vdW single point on a slab in our DFT code, with a search for lower electronic states, 2 runs (112 to 134 atoms): 49 to 101 s each on 16 vCPUs (AMD EPYC).", "RPBE single point on a slab in our DFT code, with a search for lower electronic states, 2 runs (112 to 134 atoms): 39 to 91 s each on 16 vCPUs (AMD EPYC, Intel Xeon).", "searches for saddles and their ends with a learned potential, and not DFT (134 atoms): 42 s on one shared H100.", "rev-vdW-DF2 relaxation of a held top in our DFT code, with the learned potential PET-MAD choosing the steps (134 atoms): 225 s on 16 vCPUs (Intel Xeon).", "rev-vdW-DF2 force constants of an adsorbate by finite differences in our DFT code, 4 runs (134 atoms): 798 to 3,777 s each on 16 vCPUs (AMD EPYC, Intel Xeon)."]}